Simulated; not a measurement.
{"formula": "SrB2C2", "space_group": "I4/mcm", "property": "dielectric response", "method": {"name": "r²SCAN perturbation theory, at 0 K", "program": "dft", "known_error": "In our tests against measurements, in r²SCAN, electronic permittivities of main-group and closed-shell compounds were typically 4% too high (65 crystals), and static ones under 20 were 4% off (85, mostly measured at room temperature)."}, "notes": ["In our tests on crystals that have gaps under 1.5 eV and no Pb or Bi, the electronic permittivity was up to 40% off.", "The indices and the reflectance, at normal incidence, hold well below the gap and above the vibrations, and the polarisability is by Clausius and Mossotti's relation. A single permittivity is a mean over directions, and the single index and the reflectance follow from the mean electronic permittivity. The principal indices are listed lowest first, and the birefringence is their spread.", "Tensors have x along a and y in the plane of a and b, and a Born tensor is that of the atom at its site's listed position, with a row for each direction of the field.", "The listed frequencies are harmonic, at Γ and transverse, with each degenerate set given once. Stability away from Γ wasn't calculated."], "caution": "Some of these results are doubtful; see the notes after them.", "values": {"static_permittivity": 17.8, "electronic_permittivity": 11.7, "ionic_permittivity": 6.1, "refractive_index": 3.42, "principal_refractive_indices": [2.644, 3.747, 3.747], "birefringence": 1.103, "reflectance_below_the_gap": 0.3, "electronic_polarisability_Å3_per_formula_unit": 11.0, "static_permittivity_tensor": [[20.0, 0, 0], [0, 20.0, 0], [0, 0, 13.3]], "electronic_permittivity_tensor": [[14.0, 0, 0], [0, 14.0, 0], [0, 0, 6.99]], "born_charges_e": [{"site": "Sr", "mean": 2.19, "tensor": [[1.71, 0, 0], [0, 1.71, 0], [0, 0, 3.15]]}, {"site": "B", "mean": 2.35, "tensor": [[3.5, 1.3, 0], [1.3, 3.5, 0], [0, 0, 0.05]]}, {"site": "C", "mean": -3.44, "tensor": [[-4.35, -1.28, 0], [-1.28, -4.35, 0], [0, 0, -1.63]]}], "infrared_active_frequencies_cm-1": [213, 226, 753, 794, 926, 1073], "permittivity_that_each_adds": [1.03, 2.02, 0.09, 0.01, 0.36, 2.59], "other_optical_frequencies_cm-1": [146, 147, 295, 309, 353, 625, 660, 713, 796, 843, 875, 936, 1150, 1248], "highest_polar_longitudinal_frequency_cm-1": 1220}, "structure": {"cell": {"a": 5.395, "c": 8.146}, "sites": [["Sr", "4a", 0, 0, 0.25], ["B", "8h", 0.1396, 0.6396, 0], ["C", "8h", 0.3416, 0.8416, 0]], "relaxed_in": "r²SCAN", "starting_structure": "a calculated one, made by putting other elements into a structure from the Materials Project or the Crystallography Open Database and relaxing it with the learned potential PET-OMat"}, "ground_state": {"method": "r²SCAN", "program": "dft", "energy_above_hull_meV_per_atom": 0, "magnetic_order": "none"}, "notes_on_the_results": {"notes": ["The k-mesh may be coarse for the vibrations. It wasn't refined further, since a small error in their forces would change the static permittivity by under 4%.", "The least direct gap is only 0.79 eV in r²SCAN, whose gaps are usually too narrow, so the electronic permittivity and the figures that grow with it may be too large. In our tests r²SCAN's ε∞ was 7% above measurement in GaAs, but 29% in Cu₂O, whose band edge has d states.", "Of the 6.10 that the ions add to the mean permittivity, 2.59 comes from the vibration at 1073 cm⁻¹ (kinetic energy 54% C and 46% B), 2.02 from that at 226 cm⁻¹ (41% C, 34% Sr and 25% B) and 1.03 from that at 213 cm⁻¹ (35% C, 34% Sr and 31% B). The polar vibrations' mean frequency, weighted by what each adds and taken over inverse squares, is 306 cm⁻¹.", "The lowest optical vibration's kinetic energy is 96% Sr, and the highest one's 59% C and 41% B.", "The structure's symmetry forbids piezoelectricity.", "The remaining notes are on the crystal's structure and ground state.", "At its size, the gap in r²SCAN is typically 20 to 40% too narrow, by our tests, and can be under half the real one."]}, "run_times": {"this_property": ["r²SCAN DFPT Γ-point phonons, permittivity and Born charges with their ground state (10 atoms, 7×7×7 k-mesh, 11×11×11 k-mesh for the density and further k-points of its own for the field's response): 34 s on 16 vCPUs (AMD EPYC)."]}}